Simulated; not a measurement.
{"formula": "Rb2Pu2ZrS6", "space_group": "C2/m", "property": "effective masses", "method": {"name": "r²SCAN+rVV10 without spin–orbit coupling or phonons, as the bare bands' conductivity masses, averaged over each edge's carriers at 300 K", "program": "The DFT code and BoltzTraP2 26.3.1"}, "notes": ["A carrier's mass is the harmonic mean over directions.", "The distance to the next band is the least at one k-point, among the states within 0.1 eV of the edge.", "The masses are averaged over magnetic domains.", "The moments are held in their order, which a real crystal may have lost at 300 K. Another order, even of nearly the same energy, can halve or double a heavy mass.", "Values are capped at 50 mₑ. A heavier mass is only rough, and the interpolation's noise can make it far too light.", "In reality an actinide's 5f bands are much changed by spin–orbit coupling and by correlation, which are left out, so the figures for any edge that is made of them are only a rough guide.", "The remaining notes are on the crystal's structure and ground state.", "A partly filled 5f shell has several states in r²SCAN, and a calculation can end in one that is up to 0.1 eV per atom above the lowest, with another gap and another ranking of the magnetic orders.", "r²SCAN puts the filled 5f levels of plutonium too high and the empty ones too low, so the real gap may be much wider than r²SCAN's.", "With spin–orbit coupling a gap in r²SCAN+rVV10 is usually too narrow, so it needn't be nearer the real one than the gap without.", "r²SCAN+rVV10 can choose the wrong magnetic order, or give one to a crystal that really has none."], "caution": "Some of these results are doubtful; see the notes after them.", "structure": {"cell": {"a": 6.972, "b": 11.867, "c": 8.056, "beta": 106.96}, "sites": [["Rb", "4g", 0, 0.1707, 0], ["Pu", "4h", 0, 0.3339, 0.5], ["Zr", "2c", 0, 0, 0.5], ["S", "4i", 0.2456, 0, 0.3125], ["S", "8j", 0.2208, 0.1565, 0.6882]], "relaxed_in": "r²SCAN+rVV10", "starting_structure": "a calculated one from the Alexandria database"}, "values": {"electron_mass_mₑ": 34, "electron_masses_by_direction_mₑ": {"along b": 17, "along a": 35, "normal to the ab plane": "over 50"}, "electron_density_of_states_mass_mₑ": 17, "effective_density_of_conduction_states_at_300_K_per_cm3": 1.7e+21, "distance_to_the_next_conduction_band_of_its_spin_eV": 0.0, "hole_mass_mₑ": "over 50", "hole_masses_by_direction_mₑ": {"along b": "over 50", "at 10° from a": "over 50", "at 10° from the normal to the ab plane": "over 50"}, "hole_density_of_states_mass_mₑ": 23, "effective_density_of_valence_states_at_300_K_per_cm3": 2.7e+21, "distance_to_the_next_valence_band_of_its_spin_eV": 0.05}, "ground_state": {"method": "r²SCAN+rVV10", "program": "dft", "energy_above_hull_meV_per_atom": 11, "magnetic_order": "antiferromagnetic"}, "notes_on_the_results": {"notes": ["Electrons: 17.4 mₑ along b, 35.3 along a and 370 normal to the ab plane, with a harmonic mean of 34.0. Their density-of-states mass, with all bands and valleys, is 16.6 mₑ. At the edge's own wavevector, the next band of its spin lies 0.05 eV higher. Among the states within 0.1 eV of the edge, that vertical distance falls to zero.", "Holes: 250 mₑ along b, 330 at 10° from a and 1000 at 10° from the normal to the ab plane, with a harmonic mean of 380. Their density-of-states mass, with all bands and valleys, is 22.7 mₑ. At the edge's own wavevector, the next band of its spin lies 0.05 eV lower. Among the states within 0.1 eV of the edge, that vertical distance is no smaller.", "HSE06 puts a band edge in another valley, so the masses may differ from these.", "The gap of these bands, 0.88 eV, is well under HSE06's, 2.15, so their edges may be other states than the real ones, or have other shapes.", "The magnetic cell is twice as large as the crystal's primitive cell. That folds the bands, so the next band can be the same one, brought from another wavevector.", "The remaining notes are on the crystal's structure and ground state.", "The ground state's moments on plutonium are the spins alone, without the orbital moments that spin–orbit coupling brings. The real moments on plutonium, and their order, may be quite different, or they may vanish.", "In its magnetic order, a distortion strains the crystal by up to 0.3%, which is averaged out in the structure that is given."], "on_the_method": {"known_error": "We have no test on magnets or on bands as narrow as its electrons' and holes', whose masses depend strongly on the functional, and whose real carriers often hop as small polarons."}}, "run_times": {"this_property": ["r²SCAN+rVV10 single point with band energies, 5 runs (22 atoms, 90 k-points, spin-polarised): from 5.1 min to 11 min (both of those: bands at 320 k-points) on 16 vCPUs, summing to 39 min.", "BoltzTraP2, band interpolation and Boltzmann transport (22 atoms, 24 bands, 248 irreducible k-points): 6 s on 4 vCPUs (Intel Xeon).", "Together these used 10 vCPU-hours."]}}